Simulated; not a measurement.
{"formula": "RbLi2IBr2", "space_group": "P2_1/m", "property": "refractive index and optical absorption", "method": {"name": "r²SCAN+rVV10 by independent particles, moved to HSE06's gap, without excitons, local fields, phonons or spin–orbit coupling", "program": "dft", "known_error": "In our tests on 54 crystals with direct gaps over 1.2 eV, it missed the refractive index measured below the gap by 3% on average, while Abbe numbers were about a quarter too high, and absorption near the edge was often only half the measured."}, "notes": ["If p, d or f levels of I form a band edge, spin–orbit coupling mixes them, which can shrink the spread between polarisations.", "The onsets rest on HSE06's gap, which is too narrow in such halides, and leave out excitons, which lower a real edge and so take back part of that error. In our tests on five, that gap lay from 1.5 eV under the measured edge of absorption to 0.3 above it.", "The remaining notes are on the crystal's structure and ground state.", "The gap of a halide in r²SCAN+rVV10 is typically 25 to 35% too narrow, by our tests.", "With spin–orbit coupling a gap in r²SCAN+rVV10 is usually too narrow, so it needn't be nearer the real one than the gap without."], "caution": "Some of these results are doubtful; see the notes after them.", "values": {"refractive_index_at_long_wavelengths": 1.72, "electronic_permittivity": 2.95, "refractive_index_at_589_nm": 1.75, "birefringence_at_long_wavelengths": 0.004, "birefringence_at_589_nm": 0.004, "abbe_number": 33, "onset_of_direct_absorption_at_1_per_μm_eV": 5.48, "onset_above_band_gap_eV": 0.12, "onset_of_direct_absorption_at_10_per_μm_eV": 6.26, "direct_absorption_at_589_nm_per_μm": 0, "efficiency_of_an_ideal_solar_cell_0.5_μm_thick_by_direct_absorption_percent": 0.0}, "structure": {"cell": {"a": 7.686, "b": 6.09, "c": 8.318, "beta": 106.09}, "sites": [["Rb", "2e", 0.1524, 0.25, 0.3229], ["Li", "4f", 0.3645, 0.0019, 0.801], ["I", "2e", 0.6784, 0.25, 0.9304], ["Br", "2e", 0.1061, 0.25, 0.725], ["Br", "2e", 0.6178, 0.25, 0.4179]], "relaxed_in": "r²SCAN+rVV10", "starting_structure": "a calculated one from the Alexandria database"}, "ground_state": {"method": "r²SCAN+rVV10", "program": "dft", "energy_above_hull_meV_per_atom": 58, "magnetic_order": "none"}, "notes_on_the_results": {"notes": ["Every transition is moved up by 0.51 eV, which makes the least direct gap 5.36 eV, as in HSE06. That is also its band gap.", "The transition across r²SCAN+rVV10's least direct gap, at Γ, is allowed: its Kane energy 2|p|²/m is 2.23 eV, as a mean over polarisations.", "Some polarisation reaches 1 per μm at 5.38 eV, and at 5.61 eV all of them do, a spread of 0.23 eV. The first polarisation lies at 7° from c and the last along b, 90° apart.", "Up to 12 eV, the mean ε₂, smoothed by 0.1 eV, has a peak of 5.7 at 8.2 eV.", "Spin–orbit coupling, which is left out, narrows the least direct gap by 0.21 eV, and may move the onsets by as much."]}, "run_times": {"this_property": ["HSE06 single point with band energies (12 atoms, 18 k-points, bands at 7 k-points): 13 s on 16 vCPUs (Intel Xeon).", "r²SCAN+rVV10 single point with independent-particle optics (12 atoms, 48 k-points, 112 bands, k·p interpolation between the k-points): 68 s on 4 vCPUs (Intel Xeon).", "r²SCAN+rVV10 single point with independent-particle optics (12 atoms, 48 k-points, 1 k-point for the optics, 36 empty bands): 36 s on 4 vCPUs (Intel Xeon).", "Together these used 10 vCPU-minutes."]}}